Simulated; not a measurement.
{"material": "amorphous AlYO₃ on Si", "family": "amorphous insulators on silicon, germanium and other cubic channels", "design": {"channel": "Si", "host": "Y", "guest": "Al", "share": 0.5, "nitrogen": 0}, "what": "one cell of amorphous AlYO₃", "formula": "Al22Y22O66", "method": "Quenched from the melt with the learned potential PET-MAD, which also gave the vibrations, and relaxed with its cell in r²SCAN (our DFT code). The gap with vibrations is from one snapshot, so its difference from the gap at rest is noisy. A gap is at Γ. It passes over one filled level for every 20 anions, and up to as many empty ones that are spread over fewer than ten atoms. The optical permittivity is from r²SCAN in VASP.", "check_against_measurements": {"summary": "This method failed its check, against internal photoemission from one group on 12 channels and photoemission from seven groups on silicon. Between channels, a change in the insulator's conduction edge over the channel's valence edge was 0.68 eV off (root mean square), where 0.5 was allowed and predicting no change gives 0.70. A change of insulator was 0.69 eV off for electrons, against 0.64, and 0.87 for holes, against 0.92. Without silica, both were about twice as far off as predicting no change. Against internal photoemission, the conduction edges of insulators other than silica lay 0.5 eV too low on silicon, on average, and 0.5 eV too high on germanium. Barriers for holes were 0.7 eV too high on average, and Al₂O₃'s and HfO₂'s on silicon 0.9 to 2.3 eV too high. Nine of the alloy channels weren't compared, SiGe among them. The channel's gap, which the barrier for electrons subtracts, is unchecked, as are the density, the permittivity and the bonds.", "properties": {}}, "caveats": ["By our own rule, a cell is partly crystallised if its cations' strongest Bragg peak is over half a perfect crystal's. Glassy ones have 0.15 to 0.4 of it, and some lie between.", "The hybrid's gaps of these glasses can miss those of real films by about 2 eV either way. Silica's is 9.9 eV against a measured 8.9 (Afanas'ev and Stesmans, 2000)."], "quench_ps": 13.8, "partly_crystallised": false, "density_g_cm3": 3.924, "optical_permittivity_zz": 3.146, "gap_ev": {"r2scan": 4.288, "hse06": 5.331, "dielectric_dependent_pbe0": 6.699, "dielectric_dependent_pbe0_with_vibrations": 6.468}, "cations": {"Al": {"anions_around": 4.136, "median_bond_angstrom": 1.778}, "Y": {"anions_around": 6.318, "median_bond_angstrom": 2.307}}, "largest_force_left_ev_angstrom": 0.017, "structure_from_learned_potential": {"lattice_angstrom": [[11.556, 0.0, 0.0], [0.0, 11.556, 0.0], [0.0, 0.0, 11.556]], "sites_fractional": [["Al", 0.9544, 0.026, 0.2977], ["O", 0.9138, 0.8396, 0.0922], ["O", 0.5616, 0.0526, 0.2955], ["Al", 0.3199, 0.3352, 0.4975], ["O", 0.8862, 0.6306, 0.453], ["O", 0.8755, 0.7119, 0.7324], ["O", 0.8039, 0.3008, 0.8675], ["Y", 0.5458, 0.4494, 0.3024], ["O", 0.5661, 0.2869, 0.1967], ["O", 0.7563, 0.5501, 0.1721], ["O", 0.5354, 0.6189, 0.0894], ["O", 0.3296, 0.2016, 0.1978], ["O", 0.2103, 0.8059, 0.4461], ["O", 0.3942, 0.7066, 0.5032], ["Y", 0.5646, 0.7829, 0.991], ["Al", 0.9574, 0.2931, 0.2543], ["Y", 0.2247, 0.4194, 0.2705], ["O", 0.2836, 0.446, 0.595], ["Al", 0.3574, 0.8485, 0.4255], ["Y", 0.3879, 0.1037, 0.354], ["O", 0.9758, 0.4088, 0.3468], ["Al", 0.434, 0.2894, 0.1268], ["Al", 0.7006, 0.9869, 0.8857], ["O", 0.9669, 0.6556, 0.2467], ["Y", 0.7009, 0.1926, 0.2769], ["O", 0.2724, 0.0366, 0.7224], ["O", 0.6947, 0.9351, 0.0258], ["O", 0.0666, 0.754, 0.6001], ["O", 0.7208, 0.1669, 0.6505], ["Y", 0.1041, 0.122, 0.8026], ["Y", 0.432, 0.4974, 0.9693], ["O", 0.5057, 0.6434, 0.8359], ["O", 0.1323, 0.2842, 0.6937], ["O", 0.6678, 0.3325, 0.4047], ["Al", 0.355, 0.2698, 0.8595], ["Al", 0.0603, 0.4047, 0.0278], ["O", 0.6546, 0.8635, 0.8062], ["Y", 0.72, 0.3477, 0.5865], ["O", 0.3475, 0.9766, 0.5155], ["O", 0.3215, 0.9317, 0.2924], ["O", 0.5337, 0.0232, 0.6543], ["Y", 0.3907, 0.0277, 0.8877], ["Al", 0.5837, 0.1643, 0.7371], ["O", 0.0989, 0.5235, 0.733], ["O", 0.5924, 0.3202, 0.7382], ["Al", 0.9923, 0.5571, 0.3657], ["Al", 0.5418, 0.7155, 0.4793], ["Y", 0.6985, 0.6656, 0.7697], ["Y", 0.7654, 0.6698, 0.3116], ["O", 0.3871, 0.4335, 0.1554], ["Al", 0.7906, 0.9118, 0.1389], ["O", 0.9026, 0.3532, 0.6032], ["O", 0.1575, 0.5071, 0.0935], ["Y", 0.056, 0.7032, 0.7822], ["Al", 0.6369, 0.9068, 0.6573], ["Al", 0.1933, 0.6473, 0.0457], ["O", 0.071, 0.7056, 0.9754], ["Al", 0.3887, 0.0842, 0.6259], ["O", 0.1953, 0.2897, 0.419], ["O", 0.2555, 0.1704, 0.9207], ["O", 0.0957, 0.9013, 0.8119], ["O", 0.1447, 0.5704, 0.3799], ["O", 0.0338, 0.0784, 0.983], ["O", 0.7336, 0.6687, 0.9657], ["O", 0.9513, 0.4936, 0.9688], ["O", 0.4438, 0.2908, 0.9782], ["O", 0.7495, 0.4853, 0.7416], ["O", 0.2683, 0.7312, 0.7158], ["O", 0.2667, 0.973, 0.0445], ["O", 0.0381, 0.2959, 0.9193], ["O", 0.4149, 0.8486, 0.8873], ["O", 0.387, 0.4144, 0.3866], ["Y", 0.2273, 0.6278, 0.544], ["O", 0.6111, 0.607, 0.4002], ["Y", 0.0767, 0.8978, 0.0059], ["Y", 0.941, 0.4104, 0.7838], ["Y", 0.1759, 0.1369, 0.0999], ["O", 0.2192, 0.7637, 0.1463], ["O", 0.624, 0.4482, 0.9604], ["Y", 0.0327, 0.2521, 0.5237], ["Y", 0.1963, 0.8905, 0.6335], ["O", 0.9596, 0.1707, 0.3522], ["O", 0.6296, 0.7639, 0.5952], ["O", 0.6995, 0.8329, 0.2356], ["O", 0.7814, 0.9437, 0.6193], ["O", 0.9513, 0.9015, 0.3898], ["O", 0.5885, 0.0877, 0.8725], ["O", 0.078, 0.3049, 0.1543], ["Al", 0.6826, 0.3843, 0.8394], ["Al", 0.2053, 0.4156, 0.7211], ["O", 0.513, 0.8371, 0.3871], ["O", 0.8398, 0.2698, 0.1625], ["Y", 0.0938, 0.8072, 0.3011], ["O", 0.305, 0.4083, 0.8347], ["Al", 0.3696, 0.7165, 0.8285], ["O", 0.3922, 0.202, 0.5229], ["Al", 0.8361, 0.0716, 0.6852], ["Al", 0.5635, 0.9033, 0.2606], ["Y", 0.8789, 0.1903, 0.99], ["Al", 0.3248, 0.8792, 0.149], ["O", 0.0799, 0.9924, 0.2119], ["O", 0.8263, 0.0385, 0.2124], ["O", 0.3037, 0.6416, 0.9458], ["O", 0.8293, 0.0534, 0.841], ["Al", 0.6678, 0.5581, 0.0511], ["O", 0.9809, 0.1017, 0.6451], ["O", 0.4233, 0.1819, 0.7539], ["Y", 0.9068, 0.6474, 0.0626], ["Y", 0.8923, 0.7928, 0.5587], ["O", 0.4759, 0.8695, 0.1375]]}, "structure_after_r2scan": {"lattice_angstrom": [[11.637, 0.147, 0.016], [0.147, 11.556, 0.136], [0.016, 0.136, 11.348]], "sites_fractional": [["Al", 0.9544, 0.0219, 0.2996], ["O", 0.9045, 0.8424, 0.0832], ["O", 0.5639, 0.051, 0.2902], ["Al", 0.3196, 0.3351, 0.4973], ["O", 0.8866, 0.6245, 0.4579], ["O", 0.8819, 0.6852, 0.7397], ["O", 0.807, 0.3104, 0.8538], ["Y", 0.5379, 0.4547, 0.2951], ["O", 0.5584, 0.2881, 0.1988], ["O", 0.7654, 0.5435, 0.1726], ["O", 0.5407, 0.6045, 0.1022], ["O", 0.3269, 0.2012, 0.197], ["O", 0.2118, 0.8084, 0.4506], ["O", 0.3966, 0.7096, 0.5133], ["Y", 0.5642, 0.7773, 0.9964], ["Al", 0.9569, 0.2932, 0.2469], ["Y", 0.2208, 0.4205, 0.2686], ["O", 0.2912, 0.4481, 0.5943], ["Al", 0.3565, 0.8516, 0.4313], ["Y", 0.3929, 0.1041, 0.3547], ["O", 0.9832, 0.4075, 0.3395], ["Al", 0.4288, 0.2892, 0.1261], ["Al", 0.6996, 0.9864, 0.8919], ["O", 0.964, 0.6568, 0.2478], ["Y", 0.6978, 0.193, 0.2736], ["O", 0.2745, 0.0332, 0.7302], ["O", 0.6835, 0.9332, 0.0346], ["O", 0.065, 0.7559, 0.6029], ["O", 0.7222, 0.1644, 0.65], ["Y", 0.1112, 0.1342, 0.8012], ["Y", 0.4349, 0.4963, 0.9665], ["O", 0.5056, 0.6439, 0.837], ["O", 0.1519, 0.2785, 0.6768], ["O", 0.6694, 0.3339, 0.3986], ["Al", 0.3562, 0.2703, 0.8615], ["Al", 0.064, 0.4083, 0.0139], ["O", 0.6586, 0.864, 0.8096], ["Y", 0.7206, 0.346, 0.5807], ["O", 0.3437, 0.9793, 0.5196], ["O", 0.3212, 0.9379, 0.2942], ["O", 0.5365, 0.025, 0.6505], ["Y", 0.3913, 0.0274, 0.8953], ["Al", 0.5821, 0.1632, 0.7343], ["O", 0.1025, 0.5242, 0.7204], ["O", 0.5889, 0.3181, 0.7332], ["Al", 0.9927, 0.5549, 0.3672], ["Al", 0.5421, 0.7164, 0.4838], ["Y", 0.6961, 0.6665, 0.7705], ["Y", 0.762, 0.6583, 0.316], ["O", 0.3792, 0.4334, 0.1489], ["Al", 0.7861, 0.9117, 0.1443], ["O", 0.9039, 0.3584, 0.5966], ["O", 0.154, 0.5066, 0.0911], ["Y", 0.0635, 0.7001, 0.7888], ["Al", 0.6418, 0.9098, 0.6574], ["Al", 0.1965, 0.6482, 0.053], ["O", 0.0749, 0.7118, 0.9843], ["Al", 0.3877, 0.0833, 0.629], ["O", 0.1969, 0.2914, 0.4172], ["O", 0.258, 0.174, 0.9285], ["O", 0.0876, 0.9003, 0.8102], ["O", 0.1416, 0.5764, 0.3828], ["O", 0.0377, 0.0892, 0.9806], ["O", 0.7302, 0.6656, 0.9675], ["O", 0.9555, 0.5045, 0.9587], ["O", 0.4497, 0.2905, 0.9761], ["O", 0.7347, 0.4881, 0.7272], ["O", 0.2639, 0.7345, 0.7209], ["O", 0.2624, 0.9668, 0.0447], ["O", 0.0393, 0.3087, 0.8981], ["O", 0.4182, 0.8483, 0.8883], ["O", 0.3828, 0.4154, 0.3817], ["Y", 0.2291, 0.6302, 0.5496], ["O", 0.6066, 0.6038, 0.4045], ["Y", 0.0667, 0.9037, 0.0042], ["Y", 0.9284, 0.4399, 0.7696], ["Y", 0.1753, 0.1299, 0.1081], ["O", 0.2275, 0.7546, 0.1602], ["O", 0.6274, 0.4465, 0.9574], ["Y", 0.0348, 0.2538, 0.5193], ["Y", 0.1873, 0.8971, 0.6361], ["O", 0.9687, 0.1683, 0.3462], ["O", 0.6368, 0.7676, 0.594], ["O", 0.6999, 0.8274, 0.2426], ["O", 0.788, 0.9422, 0.6255], ["O", 0.9533, 0.8983, 0.3967], ["O", 0.5872, 0.0869, 0.8734], ["O", 0.0722, 0.3025, 0.1403], ["Al", 0.6778, 0.3842, 0.8312], ["Al", 0.2066, 0.4125, 0.717], ["O", 0.5105, 0.8397, 0.391], ["O", 0.8372, 0.2694, 0.1587], ["Y", 0.0929, 0.797, 0.3075], ["O", 0.3005, 0.4086, 0.8373], ["Al", 0.3698, 0.7203, 0.8304], ["O", 0.3943, 0.2014, 0.5221], ["Al", 0.8401, 0.071, 0.6897], ["Al", 0.5636, 0.9018, 0.2611], ["Y", 0.8842, 0.2018, 0.9815], ["Al", 0.3228, 0.8746, 0.1547], ["O", 0.0749, 0.9816, 0.2086], ["O", 0.8239, 0.0351, 0.2186], ["O", 0.3059, 0.6431, 0.9501], ["O", 0.8274, 0.0539, 0.8493], ["Al", 0.6731, 0.5494, 0.0531], ["O", 0.9828, 0.1056, 0.6483], ["O", 0.4213, 0.1809, 0.7545], ["Y", 0.906, 0.6507, 0.0621], ["Y", 0.892, 0.7863, 0.5624], ["O", 0.4736, 0.8626, 0.1415]]}, "run_times": ["r²SCAN and HSE06 on the channel's crystal in our DFT code (8 atoms): 26 s on 16 vCPUs (Intel Xeon).", "melt, quench and vibrations of the glass with PET-MAD, 6 runs (110 atoms): 1,494 to 2,301 s each on 4 vCPUs (AMD EPYC).", "r²SCAN relaxation of the glass in our DFT code, 6 runs (110 atoms): 90 to 662 s each on 16 vCPUs (AMD EPYC, Intel Xeon).", "levels of the glass in our DFT code, once with HSE06 and twice with dielectric-dependent PBE0, 6 runs (110 atoms): 173 to 328 s each on 16 vCPUs (AMD EPYC, Intel Xeon).", "melt and quench of the insulator on the channel with PET-MAD, 10 runs (224 atoms): 811 to 1,149 s each on 16 vCPUs (AMD EPYC, Intel Xeon).", "r²SCAN relaxation of the stack in our DFT code, 10 runs (224 atoms): 106 to 423 s each on 16 vCPUs (AMD EPYC, Intel Xeon)."]}